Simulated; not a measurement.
{"film": "amorphous GeS₂", "gas": "O₂", "method": "Plane-wave PAW DFT in VASP 6.6.1, at Γ, in fixed periodic cells with one neutral molecule or atom of the gas. The learned potential PET-MAD-S 1.6, with D3, proposed the sites and paths, and chose the optimiser's steps. It knows no spin, so it was shown N₂ in place of O₂. The search can therefore miss places where O₂ takes an electron from the film or reacts with it. Any structure here was then relaxed on r²SCAN+rVV10's own forces, with a cutoff of 400 eV and VASP's standard PAW datasets for most non-metals. Those settings also gave the vibrations, and leave multiple bonds such as N₂'s about 1% too long. Energies are single points at those structures, with more accurate datasets and a cutoff of 600 eV, in r²SCAN+rVV10, rev-vdW-DF2, PBE0-D3(BJ) and r²SCAN. The last lacks long-range dispersion, and any of them may prefer another site or path than the first's. O₂ is held in its triplet. Energies have no zero-point or thermal term, unless they say so.", "cells": "The film is modelled by 6 periodic cells, with no surface, which were chosen from 10 for a low energy and a wide gap. First a learned NEP potential quenched them from the melt at a median of about 0.5 K/ps under 0.3 GPa, and the learned PET-MAD-S 1.6 annealed those. r²SCAN, in an earlier build of our DFT code, then aged each by keeping whichever of over 100 local disturbances lowered it, and r²SCAN+rVV10 relaxed it to zero stress. This case tried 5 of them, with their atoms relaxed again in VASP.", "check_against_measurements": "This case has no verdict of its own. r²SCAN+rVV10's medians, with zero-point energy, were compared with measurements by marks that were set beforehand. Plain, melt-quenched amorphous SiO₂ passes, against silica glass. For He, Ne, H₂, O₂, Ar and N₂ the barriers to diffusion are off by 0.11 eV (14%) on average, and the permeabilities, at 200 to 1,000 °C, by a factor of 5. With Kr too, the permeabilities' activation energies are off by 0.16 eV (19%). Ar's barriers are too high, and O₂'s and N₂'s too low. SiO₂ of ordinary density that was built by bond switching is too open: its permeabilities are about 30 times too high, and their activation energies just miss their mark of 25%. A looser set of four barriers to diffusion, whose real films may differ from these cells, is off by 44%, and misses its mark of 35%. He's in amorphous ZrSiO₄ is within 1%, and water's is too low by under 10% in SiO₂ and by about a quarter in porous SiCOH, but H₂'s in hydrogenated carbon is six times too high. Against membranes that probably have pores or defects, with no mark, the activation energies of He and H₂ in SiC:H are six to eight times too high, and in the most methylated SiCOH, He's is about 20% too high and CO₂'s a third of the measured one. So a deposited film may pass a gas far more easily than these cells do.", "known_errors": "These are of the barrier to permeation in r²SCAN+rVV10, with percentages of the values' mean size. A case's cells scatter by 0.42 eV (37%) on average, as a standard deviation, so a median of five is itself rough. In cells of 22 films, nearly all of light elements, eight k-points or single points in a second code (our DFT code) each moved it by under 0.01 eV (under 1%) on average. Relaxing at the final settings moved it by 0.02 eV (1%), mostly through one cell that fell by a fifth. In the learned potential, eight copies of the cell with one molecule lowered it by 0.04 eV (3%) on average, and by up to 0.12 eV, in the 20 that converged. A harder search from another seed gave the same value, to 0.03 eV, in 24 of 28 cells, a lower one in two, a higher one in one, and no path in one. ", "film_alone": {"atoms_in_a_cell": {"Ge": 34, "S": 68}, "density_g_per_cm3": 2.72, "median_gap_at_Γ_eV": {"r²SCAN+rVV10": 1.5, "rev-vdW-DF2": 1.31, "PBE0-D3(BJ)": 2.79, "r²SCAN": 1.51}}, "definitions": "A cell's path is the lowest that was found on which the gas can go on without end, in any one direction, through the periodic film. A window is a narrow place between two voids, and a top is a maximum of the energy along a path. The barrier to permeation is the highest top's energy minus the free gas's, and is negative where the whole path lies below that. The barrier to diffusion is that top's energy minus the cell's lowest site's, for a gas that has come to equilibrium among the sites. The gas has to stay whole, with no new covalent bond, though it may bind to a metal's ion, and H₂O, NH₃, HF and H₂ to any cation. Nothing here includes pinholes, cracks, grain boundaries, pores wider than a cell or transport after a reaction, any of which can carry far more in a real film. The potential searched the windows, dropping any hop in which the gas reacts, and it alone shows that a path joins up. DFT converged those of its tops that could be the highest, and their rivals, and then relaxed to both sides of the highest. A ring is a loop of the film's bonds at that top. The gas is followed in straight lines from the top to the minima on both sides, and may cross the smallest ring well before or after the top, which counts only if that ring is still whole. A larger ring is also named if one was found around the gas at the top. A top's lowest vibration is taken for the one along the path, and is left out. The gas's vibrations are harmonic, with the film held. One whose force constant is negative or under 0.05 eV/Å² is listed as soft, and is raised to that wherever it's used. The film's strain energy is that of its atoms as they stand, with the gas taken away, minus the relaxed film's. Two of the film's atoms count as bonded up to 0.33 Å beyond their covalent radii's sum, but not a metal to a metal, Si or Ge, nor two cations that only share an edge. A bond is listed as broken or made only if their distance also changes by more than 0.5 Å.", "cells_with_a_value": 5, "doubts": ["Some of these results are doubtful; see the notes after them."], "median_barrier_to_permeation_eV": {"r²SCAN+rVV10": 0.29, "rev-vdW-DF2": 0.36, "PBE0-D3(BJ)": 0.31, "r²SCAN": 0.51}, "methods_with_dispersion_agree_on_that": {"on_the_sign": true, "spread_eV": 0.07, "as_a_percent_of_r²SCAN+rVV10's": 24}, "median_barrier_to_diffusion_eV": {"r²SCAN+rVV10": 0.51, "rev-vdW-DF2": 0.5, "PBE0-D3(BJ)": 0.53, "r²SCAN": 0.51}, "r²SCAN+rVV10's_medians_with_the_gas's_zero-point_energy_eV": {"permeation": 0.32, "diffusion": 0.52}, "rough_permeability": {"about": "By transition-state theory at each cell's highest top alone: (kT/h) × (q_top/q_gas) × exp(−E/kT) × L²/(3V) ÷ RT. E is the barrier to permeation with no zero-point energy, L the path's repeat and V the cell's volume. q_top is the partition function of the gas's vibrations there, less the lowest, and q_gas the free ideal gas's in a unit volume, both from the bottoms of their wells. Every method takes r²SCAN+rVV10's vibrations. For a dilute gas, the flux through a film is this times the difference in pressure, divided by the thickness. It leaves out other paths and tops, tunnelling, the film's own motion and any change in the film on heating. It's therefore uncertain by a power of ten at best, and by many where the barrier is high, the film is cold or the cells differ.", "median_log10_of_mol_per_m_s_Pa": {"25 °C": {"r²SCAN+rVV10": -20.3, "rev-vdW-DF2": -21.5, "PBE0-D3(BJ)": -20.8, "r²SCAN": -24.0}, "200 °C": {"r²SCAN+rVV10": -18.2, "rev-vdW-DF2": -19.0, "PBE0-D3(BJ)": -18.6, "r²SCAN": -20.6}, "400 °C": {"r²SCAN+rVV10": -17.1, "rev-vdW-DF2": -17.6, "PBE0-D3(BJ)": -17.4, "r²SCAN": -18.7}}, "r²SCAN+rVV10's_in_each_cell": {"25 °C": [-22.2, -21.3, -20.3, -17.1, -19.6], "200 °C": [-19.5, -18.8, -18.2, -16.0, -17.8], "400 °C": [-18.1, -17.5, -17.1, -15.4, -16.8]}}, "by_cell": {"cell 1": {"search": "The potential tried 75 windows and relaxed 50 hops among 34 sites, in 38,652 force calls. The path repeats after 14.2 Å. DFT was run at 4 of its 8 tops, and at 4 of rival paths.", "highest_top": {"energy_above_the_free_gas_eV": {"r²SCAN+rVV10": 0.38, "rev-vdW-DF2": 0.41, "PBE0-D3(BJ)": 0.48, "r²SCAN": 0.61}, "r²SCAN+rVV10": {"it_is": "a converged saddle", "zero-point_energy_above_the_free_gas's_eV": 0.04, "gas's_wavenumbers_per_cm": [140, 140, 150, 170, 1600], "gas's_bonds_Å": [1.225], "nearest_contacts_Å": "O···S 2.88, O···S 2.89, O···S 2.98, O···S 2.99, O···S 3.01, O···S 3.03", "gas's_Bader_charge": -0.07, "gas's_share_of_its_free_spin": 0.97, "from_its_centre_to_the_untouched_film's_nearest_atom_Å": 2.42, "film's_largest_move_Å": "S 0.57", "film's_strain_energy_eV": 0.25, "film's_bonds_changed": "none", "gas's_atoms_from_its_centre_Å": "O 0.18 -0.51 0.29; O -0.18 0.51 -0.29", "film's_atoms_within_4_Å_of_that_centre": "S 2.37 0.18 -1.80; S -1.98 -1.65 -1.50; S -2.71 0.87 1.06; S 2.35 0.60 1.85; S 0.44 3.28 0.71; S -0.58 -1.48 3.00; Ge 3.47 -0.23 0.10; Ge -3.59 -0.78 -0.24"}}, "barrier_to_diffusion_eV": {"r²SCAN+rVV10": 0.64, "rev-vdW-DF2": 0.63, "PBE0-D3(BJ)": 0.62, "r²SCAN": 0.66}, "the_step_across_that_top_in_r²SCAN+rVV10": {"gas's_move_Å": 4.9, "film's_largest_move_Å": 0.6, "smallest_ring_found_that_the_gas_passes_through": "our search found none, but can miss a large one", "top_above_the_minima_on_its_two_sides,_at_the_relaxations'_settings_eV": [0.07, 0.47]}}, "cell 2": {"search": "The potential tried 71 windows and relaxed 44 hops among 42 sites, in 31,568 force calls. The path repeats after 13.5 Å. DFT was run at 4 of its 4 tops, and at 2 of rival paths.", "highest_top": {"energy_above_the_free_gas_eV": {"r²SCAN+rVV10": 0.35, "rev-vdW-DF2": 0.36, "PBE0-D3(BJ)": 0.48, "r²SCAN": 0.57}, "r²SCAN+rVV10": {"it_is": "the highest of a few structures that were relaxed across the path, as no saddle converged near the proposed one", "zero-point_energy_above_the_free_gas's_eV": 0.03, "gas's_wavenumbers_per_cm": [70, 100, 160, 190, 1600], "gas's_bonds_Å": [1.225], "nearest_contacts_Å": "O···S 2.94, O···S 2.96, O···S 3.00, O···S 3.03, O···S 3.07, O···Ge 3.19", "gas's_Bader_charge": -0.07, "gas's_share_of_its_free_spin": 0.97, "from_its_centre_to_the_untouched_film's_nearest_atom_Å": 2.42, "film's_largest_move_Å": "S 0.57", "film's_strain_energy_eV": 0.3, "film's_bonds_changed": "none", "gas's_atoms_from_its_centre_Å": "O -0.10 0.46 -0.39; O 0.10 -0.46 0.39", "film's_atoms_within_4_Å_of_that_centre": "S 0.22 1.83 2.27; S 0.39 -2.08 -2.12; S -2.67 0.04 1.51; S 2.69 -2.10 0.51; Ge -0.90 -0.63 -3.28; S 0.11 1.33 -3.20; S 2.94 2.31 -0.03; Ge -1.95 1.78 2.72; S -2.68 -2.86 -0.18; S -2.97 -0.08 -2.56"}}, "barrier_to_diffusion_eV": {"r²SCAN+rVV10": 0.61, "rev-vdW-DF2": 0.6, "PBE0-D3(BJ)": 0.65, "r²SCAN": 0.62}, "the_step_across_that_top_in_r²SCAN+rVV10": {"gas's_move_Å": 4.4, "film's_largest_move_Å": 0.4, "smallest_ring_found_that_the_gas_passes_through": "Ge₈S₈", "top_above_the_minima_on_its_two_sides,_at_the_relaxations'_settings_eV": [0.5, 0.08]}}, "cell 3": {"search": "The potential tried 74 windows and relaxed 47 hops among 32 sites, in 34,777 force calls. The path repeats after 13.8 Å. DFT was run at 2 of its 6 tops, and at 9 of rival paths.", "highest_top": {"energy_above_the_free_gas_eV": {"r²SCAN+rVV10": 0.29, "rev-vdW-DF2": 0.36, "PBE0-D3(BJ)": 0.29, "r²SCAN": 0.51}, "r²SCAN+rVV10": {"it_is": "a converged saddle", "zero-point_energy_above_the_free_gas's_eV": 0.03, "gas's_wavenumbers_per_cm": [90, 100, 140, 170, 1610], "gas's_bonds_Å": [1.226], "nearest_contacts_Å": "O···S 3.06, O···S 3.08, O···S 3.10, O···S 3.14, O···S 3.20, O···Ge 3.32", "gas's_Bader_charge": -0.06, "gas's_share_of_its_free_spin": 0.98, "from_its_centre_to_the_untouched_film's_nearest_atom_Å": 2.51, "film's_largest_move_Å": "S 0.62", "film's_strain_energy_eV": 0.26, "film's_bonds_changed": "none", "gas's_atoms_from_its_centre_Å": "O -0.14 -0.59 -0.08; O 0.14 0.59 0.08", "film's_atoms_within_4_Å_of_that_centre": "S -1.36 0.42 -2.69; S 0.91 -0.76 2.82; S 2.30 -0.40 -1.97; Ge -1.13 0.14 3.10; S -2.57 -1.11 1.95; S -1.38 2.19 2.31; Ge 0.75 0.33 -3.38"}}, "barrier_to_diffusion_eV": {"r²SCAN+rVV10": 0.47, "rev-vdW-DF2": 0.5, "PBE0-D3(BJ)": 0.38, "r²SCAN": 0.48}, "the_step_across_that_top_in_r²SCAN+rVV10": {"gas's_move_Å": 6.2, "film's_largest_move_Å": 0.3, "smallest_ring_found_that_the_gas_passes_through": "our search found none, but can miss a large one", "top_above_the_minima_on_its_two_sides,_at_the_relaxations'_settings_eV": [0.4, 0.47]}}, "cell 4": {"search": "The potential tried 72 windows and relaxed 33 hops among 57 sites, in 20,243 force calls. The path repeats after 20.7 Å. DFT was run at 6 of its 6 tops, and at 2 of rival paths.", "highest_top": {"energy_above_the_free_gas_eV": {"r²SCAN+rVV10": 0.13, "rev-vdW-DF2": 0.13, "PBE0-D3(BJ)": 0.2, "r²SCAN": 0.34}, "r²SCAN+rVV10": {"it_is": "the highest of a few structures that were relaxed across the path, as no saddle converged near the proposed one", "zero-point_energy_above_the_free_gas's_eV": 0.03, "gas's_wavenumbers_per_cm": [80, 110, 130, 150, 1600], "gas's_bonds_Å": [1.227], "nearest_contacts_Å": "O···S 3.00, O···S 3.06, O···S 3.09, O···S 3.16, O···S 3.40, O···S 3.49", "gas's_Bader_charge": -0.06, "gas's_share_of_its_free_spin": 0.98, "from_its_centre_to_the_untouched_film's_nearest_atom_Å": 2.48, "film's_largest_move_Å": "S 0.53", "film's_strain_energy_eV": 0.15, "film's_bonds_changed": "none", "gas's_atoms_from_its_centre_Å": "O -0.17 0.59 -0.01; O 0.17 -0.59 0.01", "film's_atoms_within_4_Å_of_that_centre": "S -1.01 -0.25 2.81; S -2.19 0.17 -2.19; S 2.46 1.83 -1.05; S 1.36 -1.21 -2.85; Ge -0.45 -0.08 -3.58; Ge 3.51 0.99 0.65; S 3.45 -1.22 0.66; S -1.16 -3.42 1.54; Ge 2.92 0.36 -2.68"}}, "barrier_to_diffusion_eV": {"r²SCAN+rVV10": 0.38, "rev-vdW-DF2": 0.38, "PBE0-D3(BJ)": 0.41, "r²SCAN": 0.43}, "the_step_across_that_top_in_r²SCAN+rVV10": {"gas's_move_Å": 8.0, "film's_largest_move_Å": 0.1, "smallest_ring_found_that_the_gas_passes_through": "Ge₉S₉", "top_above_the_minima_on_its_two_sides,_at_the_relaxations'_settings_eV": [0.39, 0.35]}}, "cell 5": {"search": "The potential tried 73 windows and relaxed 32 hops among 44 sites, in 24,510 force calls. The path repeats after 13.7 Å. DFT was run at 1 of its 5 tops, and at 0 of rival paths.", "highest_top": {"energy_above_the_free_gas_eV": {"r²SCAN+rVV10": 0.23, "rev-vdW-DF2": 0.28, "PBE0-D3(BJ)": 0.31, "r²SCAN": 0.47}, "r²SCAN+rVV10": {"it_is": "the highest of a few structures that were relaxed across the path, as no saddle converged near the proposed one", "zero-point_energy_above_the_free_gas's_eV": 0.03, "gas's_wavenumbers_per_cm": [110, 130, 150, 160, 1570], "gas's_bonds_Å": [1.23], "nearest_contacts_Å": "O···S 2.84, O···S 2.91, O···S 2.98, O···S 3.18, O···Ge 3.35, O···S 3.51", "gas's_Bader_charge": -0.08, "gas's_share_of_its_free_spin": 0.98, "from_its_centre_to_the_untouched_film's_nearest_atom_Å": 2.62, "film's_largest_move_Å": "S 0.61", "film's_strain_energy_eV": 0.17, "film's_bonds_changed": "none", "gas's_atoms_from_its_centre_Å": "O 0.42 -0.06 0.44; O -0.42 0.06 -0.44", "film's_atoms_within_4_Å_of_that_centre": "S -1.83 -1.95 0.99; S 0.11 2.90 -0.05; S 2.05 -0.72 -1.97; Ge -2.27 -0.28 2.42; S -0.41 0.46 3.47; Ge -1.45 2.89 1.56; S -3.13 1.46 1.31"}}, "barrier_to_diffusion_eV": {"r²SCAN+rVV10": 0.51, "rev-vdW-DF2": 0.5, "PBE0-D3(BJ)": 0.53, "r²SCAN": 0.51}, "the_step_across_that_top_in_r²SCAN+rVV10": {"gas's_move_Å": 8.3, "film's_largest_move_Å": 0.2, "smallest_ring_found_that_the_gas_passes_through": "Ge₁₁S₁₂", "top_above_the_minima_on_its_two_sides,_at_the_relaxations'_settings_eV": [0.35, 0.48]}}}, "notes_on_the_results": {"doubts": ["In cell 1, r²SCAN+rVV10 confirmed no saddle at 1 of the path's tops, and slid well aside and below the proposal there, so the value may be too low."]}, "run_times": ["r²SCAN+rVV10 relaxation and vibrations of the free gas, in VASP (2 atoms): 442 s on 16 vCPUs (AMD EPYC).", "single points in r²SCAN+rVV10, then rev-vdW-DF2, then r²SCAN, then PBE0-D3(BJ), in VASP, 16 runs (2 to 104 atoms): 340 to 15,641 s each on 16 vCPUs (AMD EPYC, Intel Xeon).", "r²SCAN+rVV10 relaxation of the film alone, in VASP, 11 runs (102 atoms): 525 to 2,447 s each on 16 vCPUs (AMD EPYC, Intel Xeon).", "the search for sites and paths with the learned potential PET-MAD-S 1.6, 5 runs (104 atoms): 2,600 to 5,586 s each on 16 vCPUs (AMD EPYC, Intel Xeon).", "r²SCAN+rVV10 relaxation of the gas at a site, in VASP, 19 runs (104 atoms): 1,110 to 6,100 s each on 16 vCPUs (AMD EPYC, Intel Xeon).", "r²SCAN+rVV10 search for the saddle at a top, in VASP, 34 runs (104 atoms): 1,981 to 23,779 s each on 16 vCPUs (AMD EPYC, Intel Xeon).", "r²SCAN+rVV10 relaxations from both sides of the highest top, in VASP, 5 runs (104 atoms): 7,563 to 25,971 s each on 16 vCPUs (AMD EPYC, Intel Xeon).", "single points in r²SCAN+rVV10, in VASP, 10 runs (102 atoms): 640 to 1,415 s each on 16 vCPUs (AMD EPYC, Intel Xeon).", "r²SCAN+rVV10 vibrations of the gas in the held film, in VASP, 10 runs (104 atoms): 2,983 to 7,529 s each on 16 vCPUs (AMD EPYC, Intel Xeon)."]}